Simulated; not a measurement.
{"formula": "CoTiO3", "space_group": "R-3", "property": "the electronic and static permittivities, Born charges and optical vibrations at Γ", "method": {"name": "the dielectric response, starting from the crystal as relaxed in revPBE", "program": "our DFT code", "run_in": "revPBE", "as_run": ["Our DFT code calculated the response to a field and the vibrations at Γ by perturbation theory in revPBE, for the relaxed crystal, in its magnetic order."], "by_quantity": ["birefringence: revPBE, of the electrons alone, at long wavelengths; in size", "refractive index: revPBE, of the electrons alone, at long wavelengths"], "in_general": "Perturbation theory gives the electronic permittivity and, except in most magnets, the Born charges. Where it can't take the ground state's functional, another stands in. Harmonic vibrations give the ions' part. Against measurements, r²SCAN's electronic permittivity was typically 5% off (HSE06's 2%), at worst 31% high or 66% low, and the top frequency 3%. Across 120 crystals, r²SCAN's static permittivity was typically 4% off below 20, and 21% above. Our DFT code gives the electrons' response and force constants. A repeat uses VASP. Our own scripts take slopes where runs give only forces or Berry phases, impose symmetry and sum rules, find the modes, and apply Gonze and Lee's formulas.", "caveats": ["In our tests r²SCAN's ε∞ was 7% above measurement in GaAs, but 29% in Cu₂O, whose band edge has d states."]}, "notes": ["Our DFT code calculated the response to a field and the vibrations at Γ by perturbation theory in revPBE, for the relaxed crystal, in its magnetic order."], "caution": "Some of these results are doubtful; see the notes after them.", "structure": {"cell": {"a": 5.103, "c": 14.115}, "sites": [["Co", "6c", 0, 0, 0.1465], ["Ti", "6c", 0, 0, 0.3555], ["O", "18f", 0.0171, 0.3672, 0.9205]], "relaxed_in": "revPBE", "starting_structure": "a measured one from the Crystallography Open Database"}, "values": {"electronic_permittivity": 12.26, "static_permittivity": 31.7, "refractive_index": 3.501, "birefringence": 0.921, "lowest_optical_vibration_at_Γ_in_cm⁻¹": 142, "highest_vibration_at_Γ_without_the_longitudinal_shift_in_cm⁻¹": 629, "highest_vibration_at_Γ_with_the_longitudinal_shift_in_cm⁻¹": 663}, "notes_on_the_results": {"notes": ["Electronic permittivity ε∞, with the ions held: 14.30 in the plane of a and b and 8.18 along c, with a mean of 12.26. Well below the gap and above the vibrations, the mean gives a refractive index of 3.501, and the birefringence is 0.921, with the lower index for a field along c. In revPBE, whose gaps are usually too narrow, the least direct gap is only 0.40 eV, so the index and the figures that follow from it may be too large. In our tests r²SCAN's ε∞ was 7% above measurement in GaAs, but 29% in Cu₂O, whose band edge has d states.", "Born charges in e, as means over directions: Co +2.31 (principal values +2.11, +2.11 and +2.71), Ti +5.25 (principal values +4.02, +5.87 and +5.87), O −2.52 (principal values −3.52, −2.61 and −1.43).", "Static permittivity, with the ions free and the cell held: 35.9 in the plane of a and b and 23.4 along c, with a mean of 31.7. Of the 19.4 that the ions add to the mean, 8.43 comes from the vibration at 260 cm⁻¹ (kinetic energy 72% O and 19% Co), 3.59 from that at 216 cm⁻¹ (52% Co and 46% O) and 2.16 from that at 462 cm⁻¹ (87% O and 13% Ti). The lowest vibration that adds 0.1 or more is at 205 cm⁻¹ (42% Co, 41% Ti and 16% O), and adds 1.78. The polar vibrations' mean frequency, weighted by what each adds and taken over inverse squares, is 266 cm⁻¹.", "Optical vibrations at Γ, without the longitudinal shift, run from 142 to 629 cm⁻¹, and number 27. The lowest one's kinetic energy is 91% Co, and the highest one's 99% O. With the field that a long polar wave brings, the highest frequency in any direction is 663 cm⁻¹, and that vibration's kinetic energy is 84% O and 16% Ti."], "on_the_method": {"caveats": ["In revPBE, whose gaps are usually too narrow, the least direct gap is only 0.40 eV, so the index and the figures that follow from it may be too large."]}}, "run_times": {"this_calculation": ["Our DFT code, revPBE DFPT Γ-point phonons, permittivity and Born charges with their ground state (20 atoms, 242 k-points, 968-point k-mesh for the field's response in a reduced basis, spin-polarised): 12 min on 32 vCPUs (AMD EPYC)."]}}